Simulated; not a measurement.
{"formula": "CuTe", "space_group": "Pmmn", "property": "sound speeds, the Debye temperature, and rough estimates of the thermal conductivity", "method": {"name": "Christoffel's equation for sound, starting from the crystal as relaxed in RPBE", "program": "dft", "in_general": "The elastic constants, from strained cells in the ground state's own method, give the speeds and the Debye temperature. Cahill's model gives the conductivity of a glass, and Slack's formula a rough one for the crystal, with no scattering calculated and the anharmonicity guessed from Poisson's ratio. In our test on 51 measured crystals, with r²SCAN's elastic constants, Slack's was typically off by a factor of 2.6, either way. The ground state's own program gives the stresses. Our own scripts fit the elastic constants to them, and apply the published formulas."}, "caution": "Some of these results are doubtful; see the notes after them.", "values": {"longitudinal_sound_speed_of_a_polycrystal_in_km/s": null, "shear_sound_speed_of_a_polycrystal_in_km/s": null, "Debye_mean_of_the_sound_speeds_in_km/s": null, "highest_sound_speed_in_any_direction_in_km/s": null, "lowest_sound_speed_in_any_direction_in_km/s": null, "acoustic_impedance_of_a_polycrystal_in_MRayl": null, "Debye_temperature_from_the_elastic_constants_in_K": null, "least_lattice_thermal_conductivity_at_300_K_by_Cahill's_model_in_W/(m_K)": null, "lattice_thermal_conductivity_at_300_K_by_Slack's_formula_in_W/(m_K)": null}, "structure": {"origin_choice": 2, "cell": {"a": 3.294, "b": 4.097, "c": 9.518}, "sites": [["Cu", "2a", 0.25, 0.25, 0.029], ["Te", "2b", 0.25, 0.75, 0.2033]], "relaxed_in": "RPBE", "starting_structure": "a measured one from the Crystallography Open Database"}, "notes_on_the_results": {"notes": ["Sound, from the elastic constants by the DFT code's RPBE: there are no speeds to give.", "Elastic constants in GPa (atoms relaxed under strains of about 2%, x along a and y in the plane of a and b): C₁₁ = 26.1, C₁₂ = 14.1, C₁₃ = 0.4, C₂₂ = 55.2, C₂₃ = 0.4, C₃₃ = 1.1, C₄₄ = 0.0, C₅₅ = −0.1, C₆₆ = 14.4.", "No moduli are given, since the strain ε₄ costs too little to tell whether the crystal is mechanically stable.", "A strain moves atoms by up to 0.06 Å, so a constant may depend on the strain's size."], "on_the_method": {"caveats": ["Its layers, chains or molecules are all but unbound in this functional, so its volume probably depends on where the relaxation stopped."]}}, "run_times": {"this_calculation": ["RPBE relaxation in a fixed cell for the elastic constants, 7 runs (4 atoms, 3,168 k-points): from 18 s (3 steps) to 88 s (5 steps) on 16 vCPUs (AMD EPYC), summing to 5.2 min.", "RPBE single point for the elastic constants (4 atoms, 3,168 k-points): 27 s on 4 vCPUs (AMD EPYC).", "Together these used 85 vCPU-minutes."]}}